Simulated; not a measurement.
{"formula": "Ta2Mn21C6", "space_group": "Fmm2", "property": "Bader charges", "method": {"name": "r²SCAN, with Bader's analysis of the density", "program": "our DFT code", "known_error": "In our tests on over 100 crystals, our DFT code's and VASP's mean charges of an element differed by 0.01 e in the median, and by about 0.3 e at most, in perchlorates, where our DFT code's match a calculation with all the electrons."}, "notes": ["Sites are numbered by element in the order of the structure's list, and are given only where an element's atoms differ by 0.05 e or more.", "A Bader charge is not an oxidation state: in a salt it's usually smaller, and in an alloy it also counts how the atoms share the space.", "Our own script averages the atoms' charges, and gives any maximum of the density on a bond between two like atoms of a non-metal or metalloid to those atoms.", "Electrons between the atoms, as in an electride, count as an atom's unless the density has a maximum there.", "The values leave out spin–orbit coupling.", "The remaining notes are on the crystal's structure and ground state.", "r²SCAN can give a metal moments that are too large, or that the real one lacks, and can choose the wrong order.", "r²SCAN's large moments on Mn made several metals' volumes over 5% too large in our tests."], "caution": "The crystal's structure or ground state is in some doubt; see the notes after the results.", "structure": {"cell": {"a": 10.674, "b": 10.841, "c": 10.812}, "sites": [["Ta", "8b", 0.25, 0.25, 0], ["Mn", "4a", 0, 0, 0.2386], ["Mn", "8c", 0, 0.1732, 0.4178], ["Mn", "8c", 0, 0.1766, 0.0734], ["Mn", "8d", 0.1613, 0, 0.4184], ["Mn", "8d", 0.1681, 0, 0.0748], ["Mn", "16e", 0.1159, 0.1109, 0.6341], ["Mn", "16e", 0.1167, 0.1116, 0.858], ["Mn", "16e", 0.1662, 0.1701, 0.2513], ["C", "4a", 0, 0, 0.539], ["C", "4a", 0, 0, 0.9602], ["C", "8c", 0, 0.2132, 0.7388], ["C", "8d", 0.2262, 0, 0.7464]], "relaxed_in": "r²SCAN", "starting_structure": "a calculated one from the Alexandria database"}, "values": {"mean_charges_e": {"Ta": 0.9, "Mn": 0.34, "C": -1.47}, "charges_of_unlike_sites_e": {"Mn1": 0.27, "Mn2": 0.4, "Mn3": 0.28, "Mn4": 0.3, "Mn5": 0.36, "Mn6": 0.35, "Mn7": 0.35, "Mn8": 0.32}, "mean_basin_volumes_Å3": {"Ta": 14.8, "Mn": 10.7, "C": 9.6}}, "ground_state": {"method": "r²SCAN", "program": "our DFT code", "energy_above_hull_meV_per_atom": 140, "magnetic_order": "ferrimagnetic", "kind_of_order_is_decided_in_this_method": false}, "notes_on_the_results": {"notes": ["The remaining notes are on the crystal's structure and ground state.", "The crystal's relaxation began in space group Fm-3m with 29 atoms in the primitive cell, and didn't keep that symmetry.", "The magnetic order is undecided, since the runs disagree on how the lowest states rank."]}, "run_times": {"this_property": ["Our DFT code, r²SCAN single point with Bader charges (29 atoms, 7×7×7 k-mesh, spin-polarised): 7.3 min on 16 vCPUs (Intel Xeon)."]}}